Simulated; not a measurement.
{"formula": "LaGaO3", "space_group": "Pnma", "property": "the gap in a hybrid that is tuned to an exact condition in this crystal", "method": {"name": "an optimally tuned hybrid, starting from the crystal as relaxed in r²SCAN", "program": "Our DFT code; Quantum ESPRESSO 7.5 and the patched development version 8.0dev_s227 for the tuning; Wannier90 4.0.3", "run_in": "an optimally tuned hybrid with spin–orbit coupling", "in_general": "It is a PBE-based variant of Wing et al.'s hybrid (arXiv:2012.03278). Exact exchange has a share 1/ε∞ at long range. At short range it is tuned until removing an electron from a valence Wannier function costs its level's depth. Elements beyond Ni bring spin–orbit coupling. On 16 simple solids' measured cells, ours missed measured gaps by 0.13 eV on average, 0.4 at worst, allowing for omitted zero-point motion. Quantum ESPRESSO gives the energies, Wannier90 the function, pydefect the images' term and our DFT code the bands. Our own scripts find the share and the function's level and spread, and take spin–orbit coupling and off-mesh edges from a simpler hybrid.", "caveats": ["With r²SCAN's permittivity in place of a hybrid's, this version's gaps lay 0.1 eV under the published method's on average in 16 solids, and 0.3 eV under at most."]}, "notes": ["The crystal as relaxed in r²SCAN was calculated, with no atom moved, in a hybrid based on PBE whose share of exact exchange changes smoothly with the distance between electrons, from one value to another, and is half-way at 1.3 Å. That distance, set by a range parameter of 0.2 per bohr, is held fixed. Quantum ESPRESSO and Wannier90 tuned the share, and our DFT code gave the bands.", "The share at short range was tuned on a Wannier function of the topmost isolated valence bands (9 per formula unit), the one whose mean level was highest in a first trial. Its centre is at O, and its spread is 1.46 Å².", "None of the solids behind this hybrid's stated error has an element beyond Ba, so its error here may be larger."], "values": {"band_gap_by_the_optimally_tuned_hybrid_in_eV": 5.97, "excess_of_the_least_direct_gap_over_the_band_gap_by_the_optimally_tuned_hybrid_in_eV": 0.08, "tuned_share_of_exact_exchange_at_short_range_in_%": 24.5, "spread_of_the_Wannier_function_that_it's_tuned_on_in_Å²": 1.46}, "structure": {"cell": {"a": 5.501, "b": 7.782, "c": 5.522}, "sites": [["La", "4c", 0.0203, 0.25, 0.4947], ["Ga", "4a", 0, 0, 0], ["O", "4c", -0.0086, 0.25, 0.9307], ["O", "8d", 0.2261, 0.5371, 0.7267]], "relaxed_in": "r²SCAN", "starting_structure": "a measured one from the Crystallography Open Database"}, "notes_on_the_results": {"notes": ["At long range the share is 21.6%, the inverse of the electronic permittivity, which by perturbation theory in r²SCAN is 4.63, the mean of the principal values 4.58, 4.60 and 4.73.", "In exact theory, taking an electron out of the highest filled level costs just that level's depth. A solid's bands are too spread out to show whether a hybrid obeys this, so it is asked of the function. In a cell of 80 atoms, with 0.46 eV added for the hole's periodic images, taking the electron out cost 0.06 eV more than the depth at a share of 23%, and 0.18 eV less than the depth at a share of 29%. A straight line through those gives the tuned share, 24.5%. An error of a tenth in the images' term would move that by 1.1 points.", "Band gap in the tuned hybrid, with spin–orbit coupling: 5.97 eV, indirect, from the zone-boundary point k = (0.5, 0, 0.5) to Γ. The least direct gap is 6.05 eV, at Γ. Without the coupling the band gap is the same. Here k is in the reciprocal axes of the conventional cell."]}, "run_times": {"this_calculation": ["Our DFT code, r²SCAN DFPT permittivity and Born charges with their ground state (20 atoms, 36 k-points, 144-point k-mesh for the field's response in a reduced basis): 68 s on 16 vCPUs (AMD EPYC).", "pydefect, image-charge correction: 2 s on 4 vCPUs (AMD EPYC).", "Our DFT code, PBE-based global hybrid single point with band energies (20 atoms, 24 k-points, bands at 5 k-points): 74 s on 16 vCPUs (AMD EPYC).", "Our DFT code, range-separated hybrid single point (20 atoms, 24 k-points): 28 s on 16 vCPUs (AMD EPYC).", "Our DFT code, r²SCAN+SOC single point with band energies (20 atoms, 24 k-points, with a search for the band edges over many further k-points): 4.8 min on 16 vCPUs (AMD EPYC).", "Our DFT code, PBE-based global hybrid+SOC single point with band energies (20 atoms, 24 k-points, bands at 1 k-point): 4.0 min on 32 vCPUs (AMD EPYC)."]}}